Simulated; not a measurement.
{"property": "core-level binding energies and their shifts (XPS)", "surface": "bare monoclinic ZrO₂(-111)", "species": "What this step leaves on the surface.", "step": "Dissociative adsorption, on bare monoclinic ZrO₂(-111): HfCl₄ dissociates at its bond to Cl", "equation": "HfCl₄ → HfCl₃* + Cl*", "notation": "A star marks what is bound to the surface.", "molecules": ["HfCl₄, hafnium tetrachloride"], "structure_from": "r²SCAN+rVV10 in our DFT code relaxed it, after a search with a learned potential. In that functional the step's energy is -3.41 eV, where a negative one is downhill. That doesn't show that the step occurs, and the product may have lower forms.", "series": ["Core levels after a step on several surfaces: HfCl₄ dissociates at its bond to Cl, changing the surface", "Core levels after a step on bare monoclinic ZrO₂(-111): MCl₄ dissociates at its bond to Cl, changing the central atom M", "Core levels after a step on bare monoclinic ZrO₂(-111): HfL₄ dissociates at its bond to L, changing the ligand L", "Core levels after a step on bare monoclinic ZrO₂(-111): HfCl₄ loses one Cl after another, the first as it arrives from the gas, changing the number of ligands already lost"], "slab": "The slab was cut from the bulk crystal, with 3 trilayers, of which the lowest is held. Its back is bare and relaxed. Here its cell has 72 O, 36 Zr, Hf and 4 Cl in all, on 1.33 nm², which makes 0.75 of the added species per nm².", "definition": "A binding energy is the energy that takes one electron out of that atom's core shell, with the other electrons relaxed and the nuclei held, as in the main line of an X-ray photoelectron spectrum (XPS). It counts from the clean face's vacuum level, with the substrate's own lines held where they are on the clean face, as spectra are aligned in practice. A measured spectrum counts from the sample's Fermi level, and so lies several eV lower, so it's the distances between the lines here, the substrate's included, that compare with one. A shift is this line less the other, so that a positive one is a higher binding energy. Its initial-state part is the change in the depth of the shell's Kohn–Sham level without a hole, and its final-state part is the rest, which is negative where the hole is better screened. Satellites, multiplets and vibrations are left out.", "method": "Plane-wave PAW DFT in VASP 6.6.1, in r²SCAN, HSE06 and PBEsol, all on that one structure, with a cutoff of 450 eV, real-space projectors, Gaussian smearing of 0.05 eV, the Γ point, and the Coulomb kernel cut off across the vacuum. The PAW files are O, Zr_sv, Hf_sv_GW and Cl_GW. Each energy is the difference of two self-consistent total energies, with and without the hole (ΔSCF). The hole is spherical and has no spin, and the rest of the core is frozen. The runs have no spin. The electron leaves the slab. Our own classical correction turns the thin slab, with a hole in every cell, into a thick solid with one hole. It treats the hole as a charge in a layered dielectric (after Komsa and Pasquarello, Phys. Rev. Lett. 110, 095505, 2013), whose permittivity is the slab's own answer to a field in r²SCAN. With a hole the bands' fillings are held, with few or no empty bands, so VASP's warnings of too few bands and of their order are expected. The energy is minimised until a step gains under 3 meV, or for at most 16 steps (twice, if those still gain over 30), in PBEsol from the ground state's orbitals, and then in each other functional from the last one's. That aims at the state which grows out of the ground state, though where the hole pulls an empty level down, electrons can drift into it. Charges are Bader's, from critic2, and count the hole's own. They're only a rough guide to a shift, since a hole makes its atom's basin swell, and the border between two atoms of one element moves easily. So a species' gain of Bader electrons overstates what the hole draws from the slab, most of all where its atom is bonded to the surface. A bond here is a distance within about 0.4 Å of the sum of two covalent radii.", "scale": "The calculation gives only differences, so each functional is made to match one measured line of each element, which no shift depends on: Hf 4f7/2 at 14.2 eV from the Fermi level in hafnium (as given by the X-Ray Data Booklet), with HSE06 made to match r²SCAN on HfCl4 gas instead; Cl 2p3/2 at 207.39 eV in HCl gas (as given by Beach, 1985); Zr 3d5/2 at 178.8 eV from the Fermi level in zirconium (as given by the X-Ray Data Booklet), with HSE06 made to match r²SCAN on ZrCl4 gas instead; O 1s at 539.9 eV in H2O gas (as given by Ozaki et al., 2016). ", "known_errors": "Our lab check was on OH, water and small molecules on oxides, half of them on TiO₂. r²SCAN missed 14 measured shifts between two lines of one element in one sample by 0.30 eV on average, or 11% of their mean size (HSE06 by 0.31 eV and PBEsol by 0.29 eV), and by 1.1 at most, and had the right sign in 14 of the 14 of 0.2 eV or more. It missed 4 distances between lines of unlike elements by 0.34 eV on average, or 0.16% (HSE06 by 0.26 eV and PBEsol by 0.53 eV), and by 0.5 at most. That met our own marks. It had no case like this one, with such a species on this sort of substrate, so these values' errors may be larger. A transition metal's own line in a compound is less sure: r²SCAN missed 6 measured shifts of Ti, Cr, Fe and Co between gases by 0.45 eV on average, or 18% (HSE06 by 0.30 eV). The scale of Hf and Zr is set in a metallic crystal, and carries over to other materials less well. On such scales r²SCAN's binding energies of gases were off from measurements by -0.1 to +0.1 eV for Sn, -1.2 to -0.3 eV for Ti, -1.1 to -0.3 eV for Cr, +0.3 to +0.4 eV for Fe and +0.2 to +0.9 eV for Co (at most 0.3%), and no other element was tested. A distance between such a line and another element's has that error too, and shifts between like compounds should be surer. On the molecules by which we chose the PAW files, r²SCAN's shifts differed on average from those of all-electron PySCF, whose whole core relaxes, by 0.04 eV for Hf (2%; 3 molecules; 0.25 eV in the final-state part alone), 0.09 eV for Cl (3%; 7 molecules; 0.03 eV in the final-state part alone), 0.05 eV for Zr (2%; 4 molecules; 0.05 eV in the final-state part alone) and 0.03 eV for O (2%; 8 molecules; 0.05 eV in the final-state part alone). In tests on a few insulators and semiconductors, a line moved by 0.03 eV on average and 0.16 at most with the holes twice as far apart, at the same coverage (21 holes, in PBEsol); by 0.03 eV on average and 0.10 at most with a thicker slab (9 holes, in PBEsol); by 0.01 eV on average and 0.08 at most with a finer k-mesh (15 holes, in PBEsol); by 0.03 eV on average and 0.13 at most with a cutoff of 600 eV and exact projectors (9 holes, in r²SCAN). Between our thin slabs of one compound, the distance of the substrate's own lines from each other varies by up to about 0.4 eV (0.7 in SrTiO₃). No shift of a surface species from a free molecule was checked against measurements, and such a one also has the error of the face's vacuum level. The lines are for this coverage, and include the field of the species in the other cells. In three PBEsol tests outside metals, a quarter of the coverage moved a line by 0.14 to 0.37 eV, or 14 to 27% of the species' change to the vacuum level. A line also depends on its structure: bonds 0.02 Å shorter moved one molecule's Hf 4f by 0.22 eV.", "substrate": {"about": "Its own lines are of a hole on one atom near the clean slab's middle, which is only 4 Å under its outermost atoms, moved by their initial-state shifts to the mean of that element's atoms there.", "binding_energy_eV": {"Zr 3d5/2": {"r²SCAN": 186.73, "HSE06": 186.76, "PBEsol": 186.43}, "O 1s": {"r²SCAN": 535.15, "HSE06": 535.18, "PBEsol": 535.34}}, "standard_deviation_of_those_atoms'_levels_in_r²SCAN_eV": {"Zr": 0.09, "O": 0.29}, "electronic_permittivity_in_the_slab's_middle_in_r²SCAN": 4.9, "change_of_the_vacuum_level_from_the_clean_face's_in_r²SCAN_eV": 0.63}, "lines": [{"line": "Hf 4f7/2", "atom": "Hf1", "which_is": "Hf in Cl3Hf, bonded to 3 Cl, and to 2 O of the surface", "atoms_like_it_with_itself": 1, "bond_lengths_ang": {"Cl": [2.32, 2.49, 2.52], "surface O": [1.97, 2.01]}, "height_over_the_clean_face's_outermost_heavy_atom_ang": 1.2, "binding_energy_eV": {"r²SCAN": 22.11, "HSE06": 22.15, "PBEsol": 21.74}, "shifts": [{"from": "free HfCl4's Hf bonded to 4 Cl", "eV": {"r²SCAN": -2.16, "HSE06": -2.11, "PBEsol": -2.15}, "initial-state_part_in_r²SCAN_eV": -0.92, "final-state_part_in_r²SCAN_eV": -1.24}], "in_r²SCAN": {"bader_charge_without_and_with_the_hole_e": [2.43, 2.48], "species'_gain_of_bader_electrons_with_the_hole": 0.46, "correction_for_the_hole's_images_already_included_eV": 2.49}}, {"line": "Cl 2p3/2", "atom": "Cl2", "which_is": "Cl, bonded to 2 Zr of the surface", "atoms_like_it_with_itself": 1, "bond_lengths_ang": {"surface Zr": [2.56, 3.04]}, "height_over_the_clean_face's_outermost_heavy_atom_ang": 0.9, "binding_energy_eV": {"r²SCAN": 203.16, "HSE06": 203.18, "PBEsol": 203.24}, "shifts": [{"from": "free HfCl4's Cl bonded to Hf", "eV": {"r²SCAN": -2.97, "HSE06": -2.97, "PBEsol": -2.9}, "initial-state_part_in_r²SCAN_eV": -1.49, "final-state_part_in_r²SCAN_eV": -1.48}], "in_r²SCAN": {"bader_charge_without_and_with_the_hole_e": [-0.69, 0.02], "species'_gain_of_bader_electrons_with_the_hole": 0.23, "correction_for_the_hole's_images_already_included_eV": 2.38}}, {"line": "Cl 2p3/2", "atom": "Cl3", "which_is": "Cl in Cl3Hf, bonded to Hf, and to Zr of the surface", "atoms_like_it_with_itself": 1, "bond_lengths_ang": {"Hf": [2.52], "surface Zr": [2.73]}, "height_over_the_clean_face's_outermost_heavy_atom_ang": 1.6, "binding_energy_eV": {"r²SCAN": 203.75, "HSE06": 203.81, "PBEsol": 203.78}, "shifts": [{"from": "free HfCl4's Cl bonded to Hf", "eV": {"r²SCAN": -2.38, "HSE06": -2.34, "PBEsol": -2.36}, "initial-state_part_in_r²SCAN_eV": -1.07, "final-state_part_in_r²SCAN_eV": -1.31}], "in_r²SCAN": {"bader_charge_without_and_with_the_hole_e": [-0.68, 0.04], "species'_gain_of_bader_electrons_with_the_hole": 0.24, "correction_for_the_hole's_images_already_included_eV": 2.51}}, {"line": "Cl 2p3/2", "atom": "Cl4", "which_is": "Cl in Cl3Hf, bonded to Hf, and to Zr of the surface", "atoms_like_it_with_itself": 1, "bond_lengths_ang": {"Hf": [2.49], "surface Zr": [2.81]}, "height_over_the_clean_face's_outermost_heavy_atom_ang": 1.4, "binding_energy_eV": {"r²SCAN": 204.21, "HSE06": 204.26, "PBEsol": 204.21}, "shifts": [{"from": "free HfCl4's Cl bonded to Hf", "eV": {"r²SCAN": -1.92, "HSE06": -1.88, "PBEsol": -1.92}, "initial-state_part_in_r²SCAN_eV": -0.64, "final-state_part_in_r²SCAN_eV": -1.28}], "in_r²SCAN": {"bader_charge_without_and_with_the_hole_e": [-0.69, 0.04], "species'_gain_of_bader_electrons_with_the_hole": 0.21, "correction_for_the_hole's_images_already_included_eV": 2.51}}, {"line": "Cl 2p3/2", "atom": "Cl5", "which_is": "Cl in Cl3Hf, bonded to Hf", "atoms_like_it_with_itself": 1, "bond_lengths_ang": {"Hf": [2.32]}, "height_over_the_clean_face's_outermost_heavy_atom_ang": 3.1, "binding_energy_eV": {"r²SCAN": 204.4, "HSE06": 204.47, "PBEsol": 204.41}, "shifts": [{"from": "free HfCl4's Cl bonded to Hf", "eV": {"r²SCAN": -1.72, "HSE06": -1.68, "PBEsol": -1.73}, "initial-state_part_in_r²SCAN_eV": -0.71, "final-state_part_in_r²SCAN_eV": -1.01}], "in_r²SCAN": {"bader_charge_without_and_with_the_hole_e": [-0.6, 0.12], "species'_gain_of_bader_electrons_with_the_hole": 0.23, "correction_for_the_hole's_images_already_included_eV": 2.74}}, {"line": "Zr 3d5/2", "atom": "Zr6", "which_is": "surface Zr bonded to 6 O, and to Cl of the species", "atoms_like_it_with_itself": 4, "bond_lengths_ang": {"O": [2.0, 2.07, 2.12, 2.13, 2.26, 2.52], "species Cl": [2.73]}, "height_over_the_clean_face's_outermost_heavy_atom_ang": -1.2, "binding_energy_eV": {"r²SCAN": 186.89, "HSE06": 186.94, "PBEsol": 186.55}, "shifts": [{"from": "the substrate's own line", "eV": {"r²SCAN": 0.16, "HSE06": 0.18, "PBEsol": 0.13}, "initial-state_part_in_r²SCAN_eV": 0.16, "final-state_part_in_r²SCAN_eV": 0.0}], "in_r²SCAN": {"bader_charge_without_and_with_the_hole_e": [2.62, 2.65], "range_of_the_like_atoms'_initial-state_shifts_from_this_one_eV": [-0.11, 0.25], "correction_for_the_hole's_images_already_included_eV": 2.23}}, {"line": "O 1s", "atom": "O7", "which_is": "surface O bonded to 3 Zr, and to Hf of the species", "atoms_like_it_with_itself": 1, "bond_lengths_ang": {"Zr": [2.15, 2.52, 2.55], "species Hf": [2.01]}, "height_over_the_clean_face's_outermost_heavy_atom_ang": -0.2, "binding_energy_eV": {"r²SCAN": 535.75, "HSE06": 535.8, "PBEsol": 535.87}, "shifts": [{"from": "the substrate's own line", "eV": {"r²SCAN": 0.6, "HSE06": 0.62, "PBEsol": 0.53}, "initial-state_part_in_r²SCAN_eV": 0.48, "final-state_part_in_r²SCAN_eV": 0.12}], "in_r²SCAN": {"bader_charge_without_and_with_the_hole_e": [-1.33, -0.82], "correction_for_the_hole's_images_already_included_eV": 2.34}}, {"line": "O 1s", "atom": "O8", "which_is": "surface O bonded to 2 Zr, and to Hf of the species", "atoms_like_it_with_itself": 1, "bond_lengths_ang": {"Zr": [2.2, 2.23], "species Hf": [1.97]}, "height_over_the_clean_face's_outermost_heavy_atom_ang": 0.1, "binding_energy_eV": {"r²SCAN": 535.4, "HSE06": 535.43, "PBEsol": 535.55}, "shifts": [{"from": "the substrate's own line", "eV": {"r²SCAN": 0.25, "HSE06": 0.25, "PBEsol": 0.21}, "initial-state_part_in_r²SCAN_eV": 0.08, "final-state_part_in_r²SCAN_eV": 0.17}], "in_r²SCAN": {"bader_charge_without_and_with_the_hole_e": [-1.28, -0.79], "correction_for_the_hole's_images_already_included_eV": 2.37}}], "agreement_of_the_functionals": {"shifts_whose_sign_they_agree_on": 8, "shifts_whose_sign_they_disagree_on": 0, "their_mean_span": "0.05 eV, or 3% of the shifts' mean size"}, "clean_face's_top_atoms'_binding_energies_in_r²SCAN_eV": ["O bonded to 2 Zr, 0.0 Å deep: 534.21", "Zr bonded to 6 O, 1.4 Å deep: 186.75", "O bonded to 3 Zr, 0.4 Å deep: 534.88", "Zr bonded to 7 O, 1.4 Å deep: 186.50", "O bonded to 4 Zr, 2.1 Å deep: 535.05", "O bonded to 3 Zr, 0.9 Å deep: 534.73", "O bonded to 3 Zr, 2.5 Å deep: 534.99"], "structure": {"about": "In Å, with z along the outward normal. The atoms with lines are numbered, and the rest of the species and the slab's nearest atoms follow.", "cell_ang": [[11.97, 0.0, 0.0], [-4.981, 11.115, 0.0], [0.0, 0.0, 22.0]], "atoms": ["Hf1 0.00 0.00 0.00", "Cl2 6.07 0.53 -0.39", "Cl3 2.41 0.64 0.33", "Cl4 -0.39 2.45 0.13", "Cl5 -0.52 -1.31 1.84", "Zr6 2.48 0.60 -2.40", "O7 0.89 -1.10 -1.43", "O8 -1.60 -0.08 -1.15", "O 4.36 1.12 -2.84", "O 2.36 0.05 -4.40", "O 1.92 2.60 -1.99", "O 3.56 -1.23 -2.15", "Zr -0.69 -1.05 -2.90", "Zr 8.56 0.75 -2.13", "O 0.36 0.91 -3.13", "Zr 2.40 -3.03 -2.10", "Zr 5.58 -0.74 -2.56", "O 0.51 -2.80 -3.42", "O 9.57 -0.11 -3.69", "O -2.07 2.34 -2.44", "Zr -0.09 2.96 -2.62", "O -1.85 -2.64 -2.38", "O 7.65 -1.26 -1.96", "O 7.57 2.69 -1.73", "O 6.84 0.80 -3.38", "Zr 5.66 2.74 -2.65", "Zr 0.70 1.04 -5.29", "O -1.21 4.73 -2.31", "O 4.53 3.51 -1.27"]}, "run_times": ["the ground state of a slab in VASP, in PBEsol and then r²SCAN and then HSE06, with its answer to a field (113 atoms): 4,571 s on 16 vCPUs (AMD EPYC).", "a core hole of a slab in VASP, in PBEsol and then r²SCAN and then HSE06, 8 runs (113 atoms): 1,413 to 3,143 s each on 16 vCPUs (AMD EPYC, Intel Xeon)."]}